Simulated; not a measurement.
{"formula": "AgFeO4", "space_group": "P-1", "property": "phonon spectrum", "method": {"name": "harmonic phonons by finite displacements in r²SCAN+U", "program": "The DFT code for the forces and phonopy 4.13 for the interpolation, with our own scripts for the force constants and sums", "known_error": "In our tests on crystals that r²SCAN makes magnetic metals, the highest optical frequency at Γ, without any longitudinal shift, was typically 4% from the measured one and at worst 19% (12 crystals), but it gave a stable ferromagnet (hcp Co) a large imaginary mode in two programs."}, "notes": ["The force constants are from frozen waves at 8 distinct wavevectors, on a superlattice that is at least 9 Å across.", "The electrons are smeared by 0.15 eV, which weakens any anomaly that comes from the Fermi surface.", "On a superlattice under 10 Å across the displacements may be off by 5% or more, since it has few of the long waves on which they rest.", "The sums over the modes are given whether or not the crystal survives to each temperature, and leave out anharmonicity, thermal expansion, the electrons' part and the spins' part.", "The k-points can move a metal's low modes far: in our tests a denser mesh raised one by half in one metal, and made a large imaginary one real in another.", "An instability that the Fermi surface causes between the calculated wavevectors could be missed, as could a weak one to a uniform strain.", "The Debye temperature is that of a Debye spectrum with the same mean frequency, and can lie far from the usual one, which rests on the sound waves.", "The dispersion's lines are in the reciprocal axes of the conventional cell, and run from Γ up to the wave that doubles the primitive cell. A point with * is interpolated, which is least sure for the lowest branches, and can make a real mode imaginary. On a superlattice under 10 Å across, a low mode with * can be off by half or more, as one was in our test of HfVGe.", "Wavevectors q are in the reciprocal axes of the conventional cell.", "The remaining notes are on the crystal's structure and ground state.", "A non-collinear magnetic order, of which none was calculated, may be lower.", "The crystal's O₂ or O₃ groups have unpaired electrons, which r²SCAN+U spreads into a band. The superoxides of K, Rb and Cs are really insulators (Kováčik et al., 2012, arXiv:1206.1423), and this crystal may well be one too.", "r²SCAN+U can choose the wrong magnetic order, or give one to a crystal that really has none."], "caution": "Some of these results are doubtful; see the notes after them.", "structure": {"cell": {"a": 4.746, "b": 5.086, "c": 6.35, "alpha": 84.97, "beta": 68.75, "gamma": 89.14}, "sites": [["Ag", "2i", 0.1767, 0.3724, 0.1474], ["Fe", "2i", 0.4782, 0.234, 0.6049], ["O", "2i", 0.0512, 0.9665, 0.8989], ["O", "2i", 0.2245, 0.524, 0.615], ["O", "2i", 0.3246, 0.0754, 0.4173], ["O", "2i", 0.4479, 0.6971, 0.1345]], "relaxed_in": "r²SCAN+U (U = 2.5 eV on Fe)", "starting_structure": "a calculated one from the Alexandria database"}, "values": {"has_imaginary_modes": false, "highest_frequency_cm-1": 1239, "optical_frequencies_at_gamma_cm-1": [98, 101, 126, 127, 161, 169, 169, 194, 198, 204, 216, 228, 231, 275, 302, 304, 347, 357, 366, 389, 418, 435, 442, 491, 496, 514, 521, 548, 549, 582, 622, 658, 1235], "frequencies_at_zone_boundary_cm-1": {"q = (0, 0, 1/2)": [51, 58, 77, 81, 116, 136, 142, 159, 168, 179, 186, 193, 202, 218, 222, 256, 278, 288, 291, 349, 350, 370, 400, 425, 433, 439, 489, 496, 513, 535, 552, 554, 587, 621, 663, 1233], "q = (1/2, 1/2, 1/2)": [61, 84, 86, 97, 106, 136, 139, 154, 157, 166, 167, 204, 206, 226, 231, 246, 271, 306, 310, 328, 359, 360, 409, 412, 447, 452, 494, 497, 521, 540, 546, 548, 594, 617, 647, 1238], "q = (0, 1/2, 0)": [63, 71, 91, 102, 122, 127, 136, 140, 151, 170, 190, 201, 216, 223, 237, 252, 286, 293, 303, 323, 360, 364, 386, 419, 441, 447, 494, 496, 535, 536, 541, 551, 590, 627, 662, 1238], "q = (1/2, 0, 1/2)": [67, 84, 88, 97, 106, 126, 128, 130, 150, 173, 190, 199, 207, 216, 228, 266, 280, 285, 316, 343, 354, 355, 391, 418, 438, 450, 485, 493, 522, 530, 550, 551, 594, 612, 658, 1234], "q = (1/2, 0, 0)": [69, 73, 85, 107, 115, 116, 143, 149, 163, 175, 185, 197, 203, 217, 224, 257, 275, 284, 302, 343, 343, 376, 394, 411, 442, 443, 484, 498, 510, 539, 550, 551, 598, 612, 661, 1233], "q = (1/2, 1/2, 0)": [71, 80, 93, 103, 120, 122, 150, 151, 162, 168, 183, 193, 201, 216, 246, 258, 270, 296, 299, 335, 346, 360, 408, 412, 447, 453, 496, 515, 516, 534, 539, 553, 593, 625, 643, 1239], "q = (0, 1/2, 1/2)": [74, 85, 105, 108, 113, 122, 128, 130, 158, 186, 187, 207, 213, 219, 250, 265, 270, 279, 293, 326, 356, 357, 393, 424, 438, 454, 492, 507, 517, 537, 538, 568, 593, 629, 662, 1239]}, "dispersion_cm-1": {"(ζ, 0, 0)": {"ζ = 0": [0, 0, 0, 98, 101, 126, 127, 161, 169, 169, 194, 198, 204, 216, 228, 231, 275, 302, 304, 347, 357, 366, 389, 418, 435, 442, 491, 496, 514, 521, 548, 549, 582, 622, 658, 1235], "ζ = 1/4*": [38, 59, 90, 97, 103, 114, 134, 146, 160, 175, 193, 202, 211, 219, 224, 240, 278, 299, 302, 344, 352, 367, 386, 424, 435, 444, 481, 500, 514, 522, 547, 555, 588, 618, 660, 1234], "ζ = 1/2": [69, 73, 85, 107, 115, 116, 143, 149, 163, 175, 185, 197, 203, 217, 224, 257, 275, 284, 302, 343, 343, 376, 394, 411, 442, 443, 484, 498, 510, 539, 550, 551, 598, 612, 661, 1233]}, "(0, ζ, 0)": {"ζ = 0": [0, 0, 0, 98, 101, 126, 127, 161, 169, 169, 194, 198, 204, 216, 228, 231, 275, 302, 304, 347, 357, 366, 389, 418, 435, 442, 491, 496, 514, 521, 548, 549, 582, 622, 658, 1235], "ζ = 1/4*": [36, 47, 83, 104, 111, 126, 141, 151, 157, 171, 175, 193, 211, 216, 249, 257, 278, 287, 311, 330, 351, 366, 380, 425, 433, 456, 490, 495, 517, 531, 547, 551, 587, 624, 660, 1236], "ζ = 1/2": [63, 71, 91, 102, 122, 127, 136, 140, 151, 170, 190, 201, 216, 223, 237, 252, 286, 293, 303, 323, 360, 364, 386, 419, 441, 447, 494, 496, 535, 536, 541, 551, 590, 627, 662, 1238]}, "(0, 0, ζ)": {"ζ = 0": [0, 0, 0, 98, 101, 126, 127, 161, 169, 169, 194, 198, 204, 216, 228, 231, 275, 302, 304, 347, 357, 366, 389, 418, 435, 442, 491, 496, 514, 521, 548, 549, 582, 622, 658, 1235], "ζ = 1/4*": [30, 41, 76, 77, 109, 114, 143, 161, 168, 175, 192, 199, 209, 214, 223, 239, 274, 296, 300, 346, 356, 368, 395, 420, 435, 440, 489, 499, 511, 529, 548, 555, 583, 622, 661, 1234], "ζ = 1/2": [51, 58, 77, 81, 116, 136, 142, 159, 168, 179, 186, 193, 202, 218, 222, 256, 278, 288, 291, 349, 350, 370, 400, 425, 433, 439, 489, 496, 513, 535, 552, 554, 587, 621, 663, 1233]}}, "density_of_states": {"bin_width_cm-1": 100, "percent_of_modes": [9, 23, 17, 13, 13, 16, 6, 0, 0, 0, 0, 0, 3]}, "mean_frequency_cm-1": 343, "mean_frequency_by_element_cm-1": {"Ag": 158, "Fe": 279, "O": 405}, "debye_temperature_of_the_mean_frequency_K": 658, "widest_gap_cm-1": 570, "branch_groups": [{"branches": 26, "range_cm-1": [0, 464], "kinetic_energy_percent": {"O": 58, "Ag": 22, "Fe": 19}}, {"branches": 6, "range_cm-1": [473, 568], "kinetic_energy_percent": {"O": 89}}, {"branches": 1, "range_cm-1": [582, 598], "kinetic_energy_percent": {"O": 76, "Fe": 23}}, {"branches": 1, "range_cm-1": [612, 629], "kinetic_energy_percent": {"O": 93}}, {"branches": 1, "range_cm-1": [643, 663], "kinetic_energy_percent": {"O": 82, "Fe": 17}}, {"branches": 1, "range_cm-1": [1233, 1239], "kinetic_energy_percent": {"O": 100}}], "zero_point_energy_meV_per_atom": 63.7, "vibrational_free_energy_meV_per_atom": {"50 K": 64, "100 K": 62, "200 K": 51, "298 K": 33, "600 K": -59, "1000 K": -237}, "vibrational_entropy_J_per_K_mol_atoms": {"50 K": 1.6, "100 K": 5.7, "200 K": 14.2, "298 K": 21.3, "600 K": 36.4, "1000 K": 48.6}, "isochoric_heat_capacity_J_per_K_mol_atoms": {"50 K": 3.5, "100 K": 8.7, "200 K": 15.9, "298 K": 19.5, "600 K": 23.2, "1000 K": 24.3}, "isochoric_specific_heat_at_298_K_J_per_g_K": 0.514, "mean_on_site_force_constant_N_per_m": {"Ag": 233, "Fe": 339, "O": 208}, "rms_displacement_along_one_axis_at_298_K_Å": {"Ag": 0.087, "Fe": 0.081, "O": 0.104}, "rms_displacement_along_one_axis_at_0_K_Å": {"Ag": 0.037, "Fe": 0.04, "O": 0.062}, "rms_displacement_by_axis_at_298_K_Å": {"Ag": {"a": 0.085, "b": 0.088, "c": 0.091}, "Fe": {"a": 0.088, "b": 0.071, "c": 0.083}, "O": {"a": 0.108, "b": 0.1, "c": 0.106}}}, "ground_state": {"method": "r²SCAN+U", "program": "dft", "energy_above_hull_meV_per_atom": 173, "magnetic_order": "antiferromagnetic"}, "notes_on_the_results": {"notes": ["The zone's boundary is listed only where a wave doubles the cell. The softest mode there has 72% of its kinetic energy on Ag and 24% on O. O moves furthest.", "It's calculated as a metal, without LO–TO splitting, so if the real crystal has a gap, the top of each band of modes may be too low.", "The forces are those of its calculated antiferromagnetic order at 0 K.", "The remaining notes are on the crystal's structure and ground state.", "The crystal holds O₂ or O₃ units that are hardly reduced. They gain from oxygen's fitted energy without having reacted, so it looks more stable than it is."]}, "run_times": {"this_property": ["r²SCAN+U single point, 163 runs (spin-polarised): from 32 s (24 atoms, 288 k-points) to 6.3 min (48 atoms, 144 k-points) on 16 vCPUs, summing to 7.7 h.", "phonopy, phonon spectrum and thermal properties from given force constants (12 atoms): 2 s on 4 vCPUs (AMD EPYC).", "phonopy, phonon density of states from given force constants (12 atoms): 2 s on 4 vCPUs (AMD EPYC).", "phonopy, phonon dispersion from given force constants (12 atoms): 1 s on 4 vCPUs (AMD EPYC).", "Together these used 123 vCPU-hours."]}}